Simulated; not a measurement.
{"formula": "NiSO4·H2O", "space_group": "C2/c", "property": "the elastic constants, and the bulk, shear and Young's moduli", "method": {"name": "small strains, starting from the crystal as relaxed in r²SCAN+D4", "program": "our DFT code", "run_in": "r²SCAN+D4", "as_run": ["Our DFT code strained the relaxed crystal, in r²SCAN+D4."], "in_general": "The cell is strained slightly along each independent direction, its atoms are relaxed, and the elastic constants are read from the stresses, in the ground state's own method and magnetic order. The moduli are Hill's means for a dense polycrystal at 0 K. They say how a perfect crystal gives at first, and nothing of when it yields or breaks. Our DFT code, VASP or ABINIT gives the forces and stresses, and our own scripts fit the constants to them. Outside our DFT code they also relax the atoms, and they correct VASP's stress for its cutoff."}, "notes": ["Our DFT code strained the relaxed crystal, in r²SCAN+D4."], "caution": "Some of these results are doubtful; see the notes after them.", "structure": {"cell": {"a": 6.74, "b": 7.63, "c": 7.358, "beta": 117.18}, "sites": [["Ni", "4c", 0.25, 0.25, 0], ["H", "8f", 0.0871, 0.0443, 0.703], ["S", "4e", 0, 0.409, 0.25], ["O", "4e", 0, 0.8798, 0.25], ["O", "8f", 0.0144, 0.2996, 0.0923], ["O", "8f", 0.2021, 0.4773, 0.8427]], "relaxed_in": "r²SCAN+D4", "starting_structure": "a measured one from the Crystallography Open Database"}, "values": {"bulk_modulus_in_GPa": null, "shear_modulus_in_GPa": null, "Young's_modulus_in_GPa": null}, "notes_on_the_results": {"notes": ["Stiffness: no reliable result. By the program dftd4, D4's coefficients change steeply with the strain, as they do at a step in that term, so the stresses give no reliable elastic constants.", "A linear fit to the stresses all the same gives, in GPa, C₁₁ = 174, C₁₂ = 74.3, C₁₃ = 43.6, C₂₂ = 105, C₂₃ = 37.8, C₃₃ = 105, C₄₄ = 37.8, C₅₅ = 48.0, C₆₆ = 19.9, C₁₅ = −32.1, C₂₅ = −7.8, C₃₅ = −7.3, C₄₆ = 9.9 (atoms relaxed under strains of about 1%, x along a and y in the plane of a and b). Hill's mean of those gives a bulk modulus of 72.5 GPa and a shear modulus of 32.6 GPa. These numbers may be far off, and don't count as results."]}, "run_times": {"this_calculation": ["Our DFT code, r²SCAN+D4 relaxation in a fixed cell for the elastic constants, 9 runs (36 atoms, 60 k-points, spin-polarised): from 21 s (4 steps) to 3.3 min (7 steps) on 16 vCPUs, summing to 9.2 min.", "dftd4, D4 dispersion coefficients under strain (36 atoms): 2 s on 4 vCPUs (AMD EPYC).", "Together these used 2.5 vCPU-hours."]}}